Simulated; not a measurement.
{"material": "GaN with Sr on 8.33% of the cation sites and Ge on 8.33% of the cation sites, stress-free", "series": ["GaN with 4 X on cation sites and 4 Ge on cation sites, in a cell of 48 formula units, stress-free: the element X changes", "GaN with 4 Sr on cation sites and 4 X on cation sites, in a cell of 48 formula units, stress-free: the element X changes", "GaN with n Sr on cation sites and n Ge on cation sites, in a cell of 48 formula units, stress-free: the number n changes"], "method": "Plane-wave PAW DFT in our DFT code, with static nuclei, in a neutral periodic cell of 48 formula units, Ga40Sr4Ge4N48. Structures were searched with the learned potential PET-MAD, which also proposed the steps, and relaxed on r²SCAN+rVV10's forces at the k-point (¼, ¼, ¼). Values in r²SCAN, PBEsol and LDA are each relaxed again in that functional, on its own lattice, and HSE06's are single points on the r²SCAN+rVV10 structures. Energies, gaps and charges are taken on four k-points that include Γ, after a search for lower electronic states, which also tries spin in the main method, and in the others if the gap is narrow. A gap is between the last filled and the first empty level there, a defect's included. The smooth cutoff is centred at 570 eV, or 510 eV in HSE06. The cell's size and c/a are free, and it keeps its hexagonal or cubic shape. The cations are in one fixed quasi-random arrangement. Coordinations are Hoppe's effective ones, with their weighted bond lengths. The layered structure is the wurtzite's own cell, relaxed with each column's mean buckling held at zero, so it needn't be a minimum. Rock salt and zinc blende have a quasi-random arrangement of their own. Two cells' levels are lined up by the mean electrostatic potential at their N atoms. There is no vibrational, surface or interface energy.", "known_errors": ["The checks against measurements give mean differences, for r²SCAN+rVV10 unless another method is named. Our marks were set beforehand. A value's is in brackets, and changes between compositions or stresses have to be within 50% of their size, with 80% going the right way.", "The lattice constant a, against AlScN and GaScN films: 0.8% off on 13 values (mark 1%); the changes are 31% off; 9 of 9 go the right way. This met our marks.", "The ratio c/a, against AlScN, AlBN, GaScN and ZnMgO films: 0.9% off on 20 values (mark 1.5%); the changes are 33% off; 12 of 12 go the right way. This met our marks.", "The HSE06 gap, against AlScN, AlBN, AlYN and ZnMgO films: 12% off on 13 values (mark 10%); the changes are 39% off; 7 of 8 go the right way. This missed our marks.", "The dopant's share past which rock salt is lower than wurtzite, against where it first appears in films: 33% off on 4 values (mark 25%). This missed our marks. It's 49% against 35 to 40% in AlScN, 37% against 58% in ZnMgO, and 19% against 30% in AlCrN.", "Other dopants weren't checked, nor the effects of vacancies or strain.", "VASP's r²SCAN+rVV10 differs by 1% on 7 energies (of 339 meV per formula unit on average).", "In undoped crystals, on 33 energies (of 350 meV per formula unit on average), the differences from the RPA are 3% for r²SCAN+rVV10, 5% for r²SCAN, 9% for PBEsol, 6% for LDA and 4% for HSE06.", "A doped cell's stress-free phases are searched twice, the second time harder. So a lower form may remain.", "Another quasi-random arrangement of the dopants changed 36 energies between phases by 5% on average, and 27 meV per formula unit at most."], "energy_over_the_wurtzite_phase_meV_per_formula_unit": {"layered hexagonal (held flat)": {"r²SCAN+rVV10": 455.1, "r²SCAN": 462.2, "PBEsol": 422.2, "LDA": 437.6, "HSE06": 461.4, "methods_agree_on_the_sign": "yes"}, "zinc blende": {"r²SCAN+rVV10": 2.9, "r²SCAN": 3.4, "PBEsol": 2.6, "LDA": 1.4, "HSE06": 7.2, "methods_agree_on_the_sign": "too close to tell"}}, "lowest_of_these": {"r²SCAN+rVV10": "wurtzite", "r²SCAN": "wurtzite", "PBEsol": "wurtzite", "LDA": "wurtzite or zinc blende (within 2 meV)", "HSE06": "wurtzite"}, "changes": {"from": "GaN, stress-free", "the layered hexagonal (held flat) phase's energy over the wurtzite phase's, in meV per formula unit": {"r²SCAN+rVV10": -35.1, "r²SCAN": -33.2, "PBEsol": -45.9, "LDA": -49.4, "HSE06": -28.3, "methods_agree_on_the_sign": "yes"}, "the zinc blende phase's energy over the wurtzite phase's, in meV per formula unit": {"r²SCAN+rVV10": -10.8, "r²SCAN": -10.6, "PBEsol": -9.0, "LDA": -9.4, "HSE06": -11.7, "methods_agree_on_the_sign": "yes"}, "the wurtzite phase's gap, in eV": {"r²SCAN+rVV10": -0.89, "r²SCAN": -0.9, "PBEsol": -0.84, "LDA": -0.89, "HSE06": -0.86, "methods_agree_on_the_sign": "yes"}, "the wurtzite phase's last filled and first empty levels, in eV": {"HSE06": [0.35, -0.52]}}, "phases": {"wurtzite": {"search": "PET-MAD relaxed 51 starts, of which 51 kept this phase, and r²SCAN+rVV10 refined 2.", "r²SCAN+rVV10": {"a_A": 3.233, "c_A": 5.266, "c_over_a": 1.629, "mean_u": 0.377, "least_and_most_buckling_of_a_column_A": [0.43, 0.75], "volume_per_cation_site_A3": 23.84, "by_element": {"Ga": {"coordination": 3.9, "bond_A": 1.95, "bader_charge_e": 1.65}, "Sr": {"coordination": 4.0, "bond_A": 2.367, "bader_charge_e": 1.44}, "Ge": {"coordination": 3.9, "bond_A": 1.897, "bader_charge_e": 2.04}, "N": {"coordination": 3.7, "bond_A": 1.947, "bader_charge_e": -1.66}}}, "r²SCAN": {"a_A": 3.241, "c_A": 5.278}, "PBEsol": {"a_A": 3.239, "c_A": 5.273}, "LDA": {"a_A": 3.208, "c_A": 5.225}, "gap_eV": {"r²SCAN+rVV10": 1.48, "r²SCAN": 1.46, "PBEsol": 1.05, "LDA": 1.24, "HSE06": 2.4}}, "layered hexagonal (held flat)": {"r²SCAN+rVV10": {"a_A": 3.394, "c_A": 4.67, "c_over_a": 1.376, "mean_u": 0.5, "least_and_most_buckling_of_a_column_A": [0.0, 0.0], "volume_per_cation_site_A3": 23.3, "by_element": {"Ga": {"coordination": 3.7, "bond_A": 1.965, "bader_charge_e": 1.67}, "Sr": {"coordination": 4.7, "bond_A": 2.354, "bader_charge_e": 1.41}, "Ge": {"coordination": 4.6, "bond_A": 1.962, "bader_charge_e": 2.08}, "N": {"coordination": 3.5, "bond_A": 1.968, "bader_charge_e": -1.68}}}, "r²SCAN": {"a_A": 3.395, "c_A": 4.713}, "PBEsol": {"a_A": 3.403, "c_A": 4.665}, "LDA": {"a_A": 3.372, "c_A": 4.617}, "gap_eV": {"r²SCAN+rVV10": 1.33, "r²SCAN": 1.29, "PBEsol": 0.94, "LDA": 1.16, "HSE06": 2.12}, "last_filled_and_first_empty_levels'_shifts_from_the_wurtzite_phase_eV": {"HSE06": [0.15, -0.13]}}, "rock salt": {"search": "PET-MAD relaxed 27 starts, of which 0 kept this phase, and r²SCAN+rVV10 refined 2.", "not_found": "In r²SCAN+rVV10 it distorted past our own limit of 0.40 Å rms. It ended 0.56 Å rms from that lattice's sites. That end lies at +662.2 meV per formula unit from the wurtzite phase."}, "zinc blende": {"search": "PET-MAD relaxed 51 starts, of which 51 kept this phase, and r²SCAN+rVV10 refined 2.", "r²SCAN+rVV10": {"a_A": 4.567, "volume_per_cation_site_A3": 23.81, "by_element": {"Ga": {"coordination": 3.9, "bond_A": 1.952, "bader_charge_e": 1.64}, "Ge": {"coordination": 3.9, "bond_A": 1.889, "bader_charge_e": 2.02}, "Sr": {"coordination": 4.0, "bond_A": 2.364, "bader_charge_e": 1.44}, "N": {"coordination": 3.7, "bond_A": 1.948, "bader_charge_e": -1.65}}}, "r²SCAN": {"a_A": 4.577}, "PBEsol": {"a_A": 4.574}, "LDA": {"a_A": 4.532}, "gap_eV": {"r²SCAN+rVV10": 1.3, "r²SCAN": 1.29, "PBEsol": 0.89, "LDA": 1.09, "HSE06": 2.2}, "last_filled_and_first_empty_levels'_shifts_from_the_wurtzite_phase_eV": {"HSE06": [0.1, -0.1]}}}, "r²SCAN+rVV10_structure_of_the_wurtzite_phase": {"cell_A": [[9.7, 0.0, 0.0], [0.0, 11.201, 0.0], [0.0, 0.0, 10.531]], "fractional_positions": {"Ga": "0.9995 0.9984 0.9992; 0.1637 0.2483 0.9950; 0.9999 0.1665 0.2475; 0.1607 0.4105 0.2525; 0.9986 0.9994 0.4999; 0.1645 0.2546 0.4991; 0.9957 0.1675 0.7474; 0.1648 0.4109 0.7424; 0.0044 0.4995 0.9947; 0.1636 0.7508 0.0087; 0.9971 0.6642 0.2548; 0.1625 0.9188 0.2488; 0.9976 0.5019 0.5038; 0.1530 0.7526 0.4981; 0.9987 0.6675 0.7485; 0.1562 0.9170 0.7574; 0.3309 0.9938 0.9942; 0.4989 0.2571 0.0070; 0.3307 0.1702 0.2423; 0.4998 0.4142 0.2462; 0.4966 0.2518 0.4919; 0.3310 0.1576 0.7551; 0.3257 0.4984 0.0167; 0.4996 0.7424 0.0068; 0.5057 0.9205 0.2538; 0.5112 0.7495 0.4967; 0.5012 0.9125 0.7523; 0.8306 0.2606 0.9903; 0.6670 0.1655 0.2568; 0.6699 0.9972 0.5036; 0.8349 0.2478 0.4981; 0.6658 0.1671 0.7368; 0.8383 0.4204 0.7467; 0.6702 0.5036 0.0033; 0.8383 0.7467 0.9945; 0.8332 0.9201 0.2583; 0.6723 0.5021 0.4979; 0.8364 0.7519 0.5032; 0.6763 0.6706 0.7452; 0.8422 0.9133 0.7462", "Sr": "0.3339 0.0102 0.5046; 0.5092 0.4013 0.7612; 0.3329 0.6718 0.7617; 0.6680 0.0111 0.9846", "Ge": "0.3304 0.6638 0.2491; 0.3278 0.4957 0.4923; 0.8374 0.4158 0.2502; 0.6731 0.6672 0.2545", "N": "0.9956 0.0016 0.1863; 0.1615 0.2511 0.1809; 0.0005 0.1678 0.4344; 0.1601 0.4222 0.4353; 0.9995 0.0062 0.6858; 0.1642 0.2441 0.6874; 0.9937 0.1674 0.9366; 0.1692 0.4150 0.9353; 0.9950 0.4969 0.1881; 0.1664 0.7452 0.1982; 0.9932 0.6612 0.4370; 0.1402 0.9053 0.4249; 0.0031 0.4995 0.6884; 0.1383 0.7645 0.6768; 0.0055 0.6625 0.9400; 0.1620 0.9138 0.9478; 0.3343 0.9980 0.1897; 0.5045 0.2480 0.1919; 0.3275 0.2057 0.4165; 0.5006 0.4256 0.4364; 0.3274 0.9910 0.7269; 0.4916 0.2103 0.6651; 0.3350 0.1686 0.9443; 0.4969 0.4269 0.9892; 0.3260 0.5002 0.2066; 0.5049 0.7391 0.1990; 0.3322 0.6621 0.4335; 0.5251 0.9032 0.4302; 0.3150 0.4850 0.6597; 0.5301 0.7597 0.6732; 0.3282 0.6625 0.9891; 0.4764 0.8929 0.9347; 0.6712 0.0022 0.2085; 0.8314 0.2585 0.1862; 0.6683 0.1683 0.4406; 0.8358 0.4143 0.4290; 0.6733 0.9980 0.6958; 0.8341 0.2551 0.6824; 0.6604 0.2143 0.9141; 0.8366 0.4259 0.9366; 0.6786 0.5046 0.1972; 0.8293 0.7481 0.1896; 0.6752 0.6639 0.4298; 0.8349 0.9161 0.4438; 0.6943 0.5135 0.6748; 0.8385 0.7502 0.6864; 0.6678 0.6657 0.9388; 0.8621 0.8997 0.9264"}}, "run_times": ["one phase's search with PET-MAD, and its r²SCAN+rVV10 relaxations in our DFT code, 6 runs (96 atoms): 106 to 841 s each on 8 vCPUs (AMD EPYC, AMD EPYC 9755, Intel Xeon, Intel Xeon 6975P-C).", "one route's r²SCAN+rVV10 relaxations and elastic bands in our DFT code, with starts and steps from PET-MAD (96 atoms): 563 s on 8 vCPUs (AMD EPYC 9755).", "r²SCAN+rVV10 single points in our DFT code, with a search for lower electronic states and Bader charges (96 atoms): 796 s on 8 vCPUs (AMD EPYC 9755).", "the phases, bands and saddle relaxed again in r²SCAN, in our DFT code, with steps from PET-MAD (96 atoms): 953 s on 8 vCPUs (AMD EPYC 9755).", "r²SCAN single points in our DFT code, with a search for lower electronic states (96 atoms): 148 s on 8 vCPUs (AMD EPYC 9755).", "the phases, bands and saddle relaxed again in PBEsol, in our DFT code, with steps from PET-MAD (96 atoms): 456 s on 8 vCPUs (AMD EPYC 9755).", "PBEsol single points in our DFT code, with a search for lower electronic states (96 atoms): 111 s on 8 vCPUs (AMD EPYC 9755).", "the phases, bands and saddle relaxed again in LDA, in our DFT code, with steps from PET-MAD (96 atoms): 692 s on 8 vCPUs (AMD EPYC 9755).", "LDA single points in our DFT code, with a search for lower electronic states (96 atoms): 93 s on 8 vCPUs (AMD EPYC 9755).", "HSE06 single points in our DFT code, with a search for lower electronic states (96 atoms): 73 s on one H100."]}